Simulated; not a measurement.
{"formula": "TiSnO4", "space_group": "Cmmm", "property": "dielectric response", "method": {"name": "r²SCAN perturbation theory, at 0 K", "program": "dft", "known_error": "In our tests against measurements, in r²SCAN, electronic permittivities over 5, in transition metals' compounds, were typically 16% too high (12 crystals)."}, "notes": ["The indices and the reflectance, at normal incidence, hold well below the gap and above the vibrations, and the polarisability is by Clausius and Mossotti's relation. A single permittivity is a mean over directions, and the single index and the reflectance follow from the mean electronic permittivity. The principal indices are listed lowest first, and the birefringence is their spread.", "Tensors have x along a and y in the plane of a and b, and a Born tensor is that of the atom at its site's listed position, with a row for each direction of the field. An element's sites are numbered in the structure's order.", "The listed frequencies are harmonic, at Γ and transverse, with each degenerate set given once, and a negative one is imaginary. Stability away from Γ wasn't calculated.", "The values leave out spin–orbit coupling.", "The remaining notes are on the crystal's structure and ground state.", "The gap in r²SCAN is typically 20 to 30% too narrow, by our tests."], "values": {"static_permittivity": null, "electronic_permittivity": 5.24, "ionic_permittivity": null, "refractive_index": 2.29, "principal_refractive_indices": [2.143, 2.278, 2.435], "birefringence": 0.292, "reflectance_below_the_gap": 0.154, "electronic_polarisability_Å3_per_formula_unit": 9.44, "static_permittivity_tensor": null, "electronic_permittivity_tensor": [[5.19, 0, 0], [0, 4.59, 0], [0, 0, 5.93]], "born_charges_e": [{"site": "Ti", "mean": 5.87, "tensor": [[6.14, 0, 0], [0, 3.89, 0], [0, 0, 7.57]]}, {"site": "Sn", "mean": 4.79, "tensor": [[4.71, 0, 0], [0, 5.29, 0], [0, 0, 4.37]]}, {"site": "O1", "mean": -2.56, "tensor": [[-4.09, 0, 0], [0, -1.35, 0], [0, 0, -2.23]]}, {"site": "O2", "mean": -2.77, "tensor": [[-1.33, 0, 0], [0, -3.24, 0], [0, 0, -3.75]]}], "infrared_active_frequencies_cm-1": [-105, 245, 253, 258, 346, 355, 533, 537, 547], "permittivity_that_each_adds": null, "other_optical_frequencies_cm-1": [134, 409, 412, 490, 610, 785], "highest_polar_longitudinal_frequency_cm-1": 805}, "structure": {"cell": {"a": 6.619, "b": 6.643, "c": 3.071}, "sites": [["Ti", "2a", 0, 0, 0], ["Sn", "2c", 0.5, 0, 0.5], ["O", "4g", 0.2969, 0, 0], ["O", "4j", 0, 0.1871, 0.5]], "relaxed_in": "r²SCAN", "starting_structure": "a calculated one from the Materials Project"}, "ground_state": {"method": "r²SCAN", "program": "dft", "energy_above_hull_meV_per_atom": 25, "magnetic_order": "none"}, "notes_on_the_results": {"notes": ["The static permittivity is too unsure to count as a result. A vibration at Γ is imaginary, at 105i cm⁻¹, so in r²SCAN the crystal would distort, unless zero-point motion or heat holds it. The ions' response holds only at a minimum. Moving the atoms along the vibration at 105i cm⁻¹ would lower the space group to Cmm2. From the electrons and the real vibrations alone, the static permittivity would be 26.6 along a, 18.7 along b and 23.6 along c, with a mean of 23.0.", "The lowest optical vibration's kinetic energy is 78% Ti and 13% O, and the highest one's 100% O.", "The structure's symmetry forbids piezoelectricity."]}, "run_times": {"this_property": ["r²SCAN DFPT Γ-point phonons, permittivity and Born charges with their ground state (6 atoms, 192 k-points, further k-points of its own for the field's response): 20 s on 4 vCPUs (Intel Xeon 6975P-C)."]}}